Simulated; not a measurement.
{"formula": "Sr2FeMoO6", "space_group": "C2/m", "property": "magnetic moments under pressure", "method": {"name": "r²SCAN+U (U = 2.5 eV on Fe and 2.7 eV on Mo), from cells of slightly less and more volume with the shape and atoms relaxed, at 0 K", "program": "dft", "known_error": "In our tests of r²SCAN on three strongly magnetic metals, the net moment's fall with pressure was within 12% of the measured one in two of them, but three times too small in YFe₂, and in 29 crystals whose d ln m/d ln V was 1 or more, another meta-GGA found no magnetic order in half, and typically differed by a factor of two in the rest."}, "notes": ["The remaining notes are on the crystal's structure and ground state.", "The crystal's structure is within 0.1 Å of space group I4/m.", "A real form can lie above another if it is made at high pressure or temperature. DFT can also misrank two forms, as r²SCAN puts rutile above anatase, and hcp Co above bcc.", "r²SCAN+U can choose the wrong magnetic order, or give one to a crystal that really has none.", "With a U, an order of the d orbitals can distort a crystal far more than it really does."], "caution": "Some of these results are doubtful; see the notes after them.", "structure": {"cell": {"a": 7.814, "b": 8.009, "c": 5.522, "beta": 134.58}, "sites": [["Sr", "4g", 0, 0.2508, 0], ["Fe", "2c", 0, 0, 0.5], ["Mo", "2d", 0, 0.5, 0.5], ["O", "4h", 0, 0.2521, 0.5], ["O", "4i", 0.2201, 0, 0.4266], ["O", "4i", 0.2873, 0, 0.0046]], "relaxed_in": "r²SCAN+U (U = 2.5 eV on Fe and 2.7 eV on Mo)", "starting_structure": "a measured one from the Crystallography Open Database"}, "values": {"log_moment_slope_with_log_volume": 0.16, "hydrostatic_bulk_modulus_GPa": 169}, "ground_state": {"method": "r²SCAN+U", "program": "dft", "energy_above_hull_meV_per_atom": 6, "magnetic_order": "ferrimagnetic"}, "notes_on_the_results": {"notes": ["With 2% less and more volume (steps of 0.02 in ln V), and the shape and atoms relaxed, in the same magnetic order, the pressure changes by +3.54 and −3.23 GPa, which is a bulk modulus of 169 GPa. Each 1% of volume changes a by 0.34%, b by 0.29% and c by 0.36%, and the angles too.", "The integral of the spin density's size, which is 0.57 μB per atom, changes by −0.33% when squeezed and by +0.31% when stretched, so d ln m/d ln V is 0.16. The net moment doesn't change.", "Its elastic constants didn't settle whether the structure is mechanically stable, and these results are for it with its symmetry kept.", "The remaining notes are on the crystal's structure and ground state.", "An atom of Fe has a shortest bond of 2.01 Å, against 1.86 in the starting structure. So it may have ended in a higher spin state than the real crystal's, and then the structure, moments and gap aren't the real one's.", "The crystal's relaxation began in space group I4/mmm with 10 atoms in the primitive cell, and didn't keep that symmetry.", "The crystal lies 6 meV per atom above another structure of this formula, one from our own calculations in space group P2_1/c.", "The gap depends on the magnetic order: on the k-points of the final runs in r²SCAN+U, an order with opposed spins at +10.3 meV per Fe has a gap of about 0.5 eV, where the given order has none.", "The crystal comes out as a metal with its U, which suits insulators: a U favours moments, and an order of charges or orbitals that would open a gap can be missed."]}, "run_times": {"this_property": ["r²SCAN+U relaxation in a fixed cell, 9 runs (20 atoms, 405 k-points, spin-polarised): from 3.0 min (4 steps) to 12 min (6 steps) on 16 vCPUs, summing to 54 min."]}}